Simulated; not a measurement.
{"formula": "Y2RhZn", "space_group": "Amm2", "property": "electric field gradients and quadrupole couplings", "method": {"name": "r²SCAN", "program": "dft", "known_error": "In our tests on 74 crystals, 83 quadrupole couplings of various elements lay typically 10% from the measured ones, and within 25% four times in five, though small ones can be far off."}, "notes": ["The gradients are for atoms at rest. Vzz is the tensor's principal value of largest size. A coupling is the size of eQVzz/h, for the isotope's tabulated quadrupole moment Q (Stone, IAEA, INDC(NDS)-0833, 2021). A site's number counts its element's sites in the structure's order."], "caution": "Some of these results are doubtful; see the notes after them.", "structure": {"cell": {"a": 4.332, "b": 3.866, "c": 10.635}, "sites": [["Y", "2a", 0, 0, 0], ["Y", "2b", 0.5, 0, 0.2788], ["Rh", "2a", 0, 0, 0.7124], ["Zn", "2b", 0.5, 0, 0.5688]], "relaxed_in": "r²SCAN", "starting_structure": "a calculated one from the Alexandria database"}, "values": {"sites": {"Y1": {"Vzz_1e21_V_per_m2": -2.06, "asymmetry": 0.77}, "Y2": {"Vzz_1e21_V_per_m2": 3.23, "asymmetry": 0.37}, "Rh": {"Vzz_1e21_V_per_m2": 4.86, "asymmetry": 0.8}, "Zn": {"Vzz_1e21_V_per_m2": 4.46, "asymmetry": 0.75, "Vzz_axis": "along b", "isotope": "67Zn", "quadrupole_coupling_size_MHz": 13.2, "highest_NQR_line_MHz": 3.62}}}, "ground_state": {"method": "r²SCAN", "program": "dft", "energy_above_hull_meV_per_atom": 26, "magnetic_order": "none"}, "notes_on_the_results": {"notes": ["At Y1, Y2 and Rh, a coarser mesh of k-points may change the gradient by up to a quarter, or by 0.04 × 10²¹ V/m² where it is small.", "Where the asymmetry is near 1, Vzz's sign and axis say little.", "The remaining notes are on the crystal's structure and ground state.", "Another structure of this formula, one from Alexandria in space group P2_1/m, lies 17 meV per atom below the crystal."]}, "run_times": {"this_property": ["r²SCAN single point with electric field gradients, 2 runs (4 atoms): 13 s (4,680 k-points) and 26 s (11,172 k-points) on 16 vCPUs (AMD EPYC)."]}}